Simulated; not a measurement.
{"formula": "Ba2Mn2O5", "space_group": "Pbam", "property": "shifts of the vibrations at Γ with pressure", "method": {"name": "harmonic modes at Γ, from force constants by displacements in r²SCAN+U, in cells with 2% less and more volume, with the shape and atoms relaxed, in the same magnetic order", "program": "The DFT code, with our own scripts for the modes and their slopes", "known_error": "We haven't tested a magnet's slopes against measurement, but in 14 insulators without moments, half of 62 measured slopes, all under 10 cm⁻¹ per GPa, were met within 0.4."}, "notes": ["A Grüneisen parameter is −d ln ν/d ln V, and a slope is that times the frequency over the bulk modulus, both at zero pressure and 0 K.", "In our tests, two codes' Grüneisen parameters differed by up to 0.15 for lines above 170 cm⁻¹, and mostly by up to 0.4 for those from 90 to 150, and none under 90 was compared. For a line near 90 cm⁻¹ that pressure softens fast, they were −5.9 and −4.4.", "Polar modes are taken at their transverse frequencies.", "The remaining notes are on the crystal's structure and ground state.", "In our tests on oxides, the gap in r²SCAN with a U missed measured ones by 0.5 eV on average, and was about as often too wide as too narrow.", "r²SCAN+U can choose the wrong magnetic order, or give one to a crystal that really has none."], "caution": "The crystal's structure or ground state is in some doubt; see the notes after the results.", "structure": {"cell": {"a": 5.757, "b": 11.357, "c": 3.884}, "sites": [["Ba", "4g", 0.2431, 0.1316, 0], ["Mn", "4h", 0.2288, 0.872, 0.5], ["O", "2b", 0, 0, 0.5], ["O", "4g", 0.2373, 0.3887, 0], ["O", "4h", 0.0193, 0.2642, 0.5]], "relaxed_in": "r²SCAN+U (U = 1.7 eV on Mn)", "starting_structure": "a guess, made by putting other elements into another crystal's structure, and relaxing or resizing it with learned potentials"}, "values": {"highest_mode_slope_cm-1_per_GPa": 6.6, "highest_mode_gruneisen_parameter": 1.26, "least_gruneisen_parameter_of_modes_from_50_cm-1": 0.6, "modes": [{"frequency_cm-1": 74, "symmetry": "Ag", "allowed_in": "Raman", "gruneisen_parameter": 1.1, "slope_cm-1_per_GPa": 0.7, "kinetic_energy_and_motion": "Ba 76%, Mn 16%"}, {"frequency_cm-1": 82, "symmetry": "B2g", "allowed_in": "Raman", "gruneisen_parameter": 1.2, "slope_cm-1_per_GPa": 0.9, "kinetic_energy_and_motion": "Ba 82%"}, {"frequency_cm-1": 94, "symmetry": "B2u", "allowed_in": "infrared", "gruneisen_parameter": 1.9, "slope_cm-1_per_GPa": 1.5, "kinetic_energy_and_motion": "Ba 84%"}, {"frequency_cm-1": 100, "symmetry": "Au", "allowed_in": "neither Raman nor infrared", "gruneisen_parameter": 1.6, "slope_cm-1_per_GPa": 1.4, "kinetic_energy_and_motion": "Ba 93%"}, {"frequency_cm-1": 106, "symmetry": "B3g", "allowed_in": "Raman", "gruneisen_parameter": 2.0, "slope_cm-1_per_GPa": 1.9, "kinetic_energy_and_motion": "Ba 100%"}, {"frequency_cm-1": 110, "symmetry": "B1g", "allowed_in": "Raman", "gruneisen_parameter": 1.7, "slope_cm-1_per_GPa": 1.6, "kinetic_energy_and_motion": "Ba 90%"}, {"frequency_cm-1": 111, "symmetry": "Ag", "allowed_in": "Raman", "gruneisen_parameter": 2.1, "slope_cm-1_per_GPa": 2.0, "kinetic_energy_and_motion": "Ba 89%"}, {"frequency_cm-1": 125, "symmetry": "B1g", "allowed_in": "Raman", "gruneisen_parameter": 2.0, "slope_cm-1_per_GPa": 2.1, "kinetic_energy_and_motion": "Ba 97%"}, {"frequency_cm-1": 125, "symmetry": "B3u", "allowed_in": "infrared", "gruneisen_parameter": 2.0, "slope_cm-1_per_GPa": 2.1, "kinetic_energy_and_motion": "Ba 97%"}, {"frequency_cm-1": 153, "symmetry": "B3u", "allowed_in": "infrared", "gruneisen_parameter": 2.7, "slope_cm-1_per_GPa": 3.5, "kinetic_energy_and_motion": "Ba 39%, Mn 31%, O 30%"}, {"frequency_cm-1": 165, "symmetry": "B2u", "allowed_in": "infrared", "gruneisen_parameter": 2.6, "slope_cm-1_per_GPa": 3.6, "kinetic_energy_and_motion": "Ba 40%, Mn 34%, O 26%"}, {"frequency_cm-1": 170, "symmetry": "B1u", "allowed_in": "infrared", "gruneisen_parameter": 1.74, "slope_cm-1_per_GPa": 2.5, "kinetic_energy_and_motion": "Mn 41%, Ba 40%, O 18%"}, {"frequency_cm-1": 171, "symmetry": "Au", "allowed_in": "neither Raman nor infrared", "gruneisen_parameter": 1.08, "slope_cm-1_per_GPa": 1.6, "kinetic_energy_and_motion": "Mn 65%, O 27%"}, {"frequency_cm-1": 178, "symmetry": "Ag", "allowed_in": "Raman", "gruneisen_parameter": 2.82, "slope_cm-1_per_GPa": 4.3, "kinetic_energy_and_motion": "Mn 40%, O 38%, Ba 22%"}, {"frequency_cm-1": 180, "symmetry": "B2g", "allowed_in": "Raman", "gruneisen_parameter": 1.31, "slope_cm-1_per_GPa": 2.0, "kinetic_energy_and_motion": "Mn 59%, O 23%, Ba 18%"}, {"frequency_cm-1": 183, "symmetry": "B1g", "allowed_in": "Raman", "gruneisen_parameter": 1.84, "slope_cm-1_per_GPa": 2.9, "kinetic_energy_and_motion": "Mn 66%, O 32%"}, {"frequency_cm-1": 199, "symmetry": "B2u", "allowed_in": "infrared", "gruneisen_parameter": 2.3, "slope_cm-1_per_GPa": 3.9, "kinetic_energy_and_motion": "O 55%, Mn 32%"}, {"frequency_cm-1": 203, "symmetry": "B3g", "allowed_in": "Raman", "gruneisen_parameter": 0.69, "slope_cm-1_per_GPa": 1.2, "kinetic_energy_and_motion": "Mn 81%, O 19%"}, {"frequency_cm-1": 215, "symmetry": "B3u", "allowed_in": "infrared", "gruneisen_parameter": 2.02, "slope_cm-1_per_GPa": 3.7, "kinetic_energy_and_motion": "O 69%, Mn 29%"}, {"frequency_cm-1": 218, "symmetry": "B2u", "allowed_in": "infrared", "gruneisen_parameter": 2.29, "slope_cm-1_per_GPa": 4.3, "kinetic_energy_and_motion": "O 91%"}, {"frequency_cm-1": 219, "symmetry": "B3u", "allowed_in": "infrared", "gruneisen_parameter": 2.19, "slope_cm-1_per_GPa": 4.1, "kinetic_energy_and_motion": "O 57%, Mn 43%"}, {"frequency_cm-1": 226, "symmetry": "Ag", "allowed_in": "Raman", "gruneisen_parameter": 2.06, "slope_cm-1_per_GPa": 4.0, "kinetic_energy_and_motion": "O 96%"}, {"frequency_cm-1": 234, "symmetry": "B1g", "allowed_in": "Raman", "gruneisen_parameter": 1.96, "slope_cm-1_per_GPa": 3.9, "kinetic_energy_and_motion": "O 62%, Mn 34%"}, {"frequency_cm-1": 240, "symmetry": "B3u", "allowed_in": "infrared", "gruneisen_parameter": 1.85, "slope_cm-1_per_GPa": 3.8, "kinetic_energy_and_motion": "O 92%"}, {"frequency_cm-1": 251, "symmetry": "Ag", "allowed_in": "Raman", "gruneisen_parameter": 2.11, "slope_cm-1_per_GPa": 4.5, "kinetic_energy_and_motion": "O 50%, Mn 42%"}, {"frequency_cm-1": 300, "symmetry": "B1g", "allowed_in": "Raman", "gruneisen_parameter": 1.23, "slope_cm-1_per_GPa": 3.1, "kinetic_energy_and_motion": "O 66%, Mn 32%"}, {"frequency_cm-1": 307, "symmetry": "Ag", "allowed_in": "Raman", "gruneisen_parameter": 0.6, "slope_cm-1_per_GPa": 1.6, "kinetic_energy_and_motion": "O 58%, Mn 42%"}, {"frequency_cm-1": 317, "symmetry": "B2u", "allowed_in": "infrared", "gruneisen_parameter": 0.92, "slope_cm-1_per_GPa": 2.5, "kinetic_energy_and_motion": "O 61%, Mn 38%"}, {"frequency_cm-1": 325, "symmetry": "Au", "allowed_in": "neither Raman nor infrared", "gruneisen_parameter": 1.82, "slope_cm-1_per_GPa": 5.0, "kinetic_energy_and_motion": "O 77%, Mn 23%"}, {"frequency_cm-1": 326, "symmetry": "B3u", "allowed_in": "infrared", "gruneisen_parameter": 0.84, "slope_cm-1_per_GPa": 2.3, "kinetic_energy_and_motion": "O 67%, Mn 33%"}, {"frequency_cm-1": 328, "symmetry": "B1u", "allowed_in": "infrared", "gruneisen_parameter": 1.65, "slope_cm-1_per_GPa": 4.6, "kinetic_energy_and_motion": "O 82%, Mn 18%"}, {"frequency_cm-1": 339, "symmetry": "B3g", "allowed_in": "Raman", "gruneisen_parameter": 1.21, "slope_cm-1_per_GPa": 3.5, "kinetic_energy_and_motion": "O 89%"}, {"frequency_cm-1": 341, "symmetry": "Au", "allowed_in": "neither Raman nor infrared", "gruneisen_parameter": 1.06, "slope_cm-1_per_GPa": 3.1, "kinetic_energy_and_motion": "O 98%"}, {"frequency_cm-1": 348, "symmetry": "B2g", "allowed_in": "Raman", "gruneisen_parameter": 1.41, "slope_cm-1_per_GPa": 4.2, "kinetic_energy_and_motion": "O 75%, Mn 24%"}, {"frequency_cm-1": 348, "symmetry": "B1u", "allowed_in": "infrared", "gruneisen_parameter": 1.18, "slope_cm-1_per_GPa": 3.5, "kinetic_energy_and_motion": "O 86%"}, {"frequency_cm-1": 351, "symmetry": "B2u", "allowed_in": "infrared", "gruneisen_parameter": 0.88, "slope_cm-1_per_GPa": 2.6, "kinetic_energy_and_motion": "O 56%, Mn 43%"}, {"frequency_cm-1": 370, "symmetry": "B1g", "allowed_in": "Raman", "gruneisen_parameter": 0.9, "slope_cm-1_per_GPa": 2.9, "kinetic_energy_and_motion": "O 68%, Mn 30%"}, {"frequency_cm-1": 377, "symmetry": "Ag", "allowed_in": "Raman", "gruneisen_parameter": 0.9, "slope_cm-1_per_GPa": 2.9, "kinetic_energy_and_motion": "O 65%, Mn 34%"}, {"frequency_cm-1": 388, "symmetry": "B2u", "allowed_in": "infrared", "gruneisen_parameter": 1.25, "slope_cm-1_per_GPa": 4.1, "kinetic_energy_and_motion": "O 99%"}, {"frequency_cm-1": 407, "symmetry": "B3u", "allowed_in": "infrared", "gruneisen_parameter": 1.09, "slope_cm-1_per_GPa": 3.8, "kinetic_energy_and_motion": "O 86%"}, {"frequency_cm-1": 430, "symmetry": "B1g", "allowed_in": "Raman", "gruneisen_parameter": 0.9, "slope_cm-1_per_GPa": 3.3, "kinetic_energy_and_motion": "O 82%, Mn 17%"}, {"frequency_cm-1": 440, "symmetry": "B3g", "allowed_in": "Raman", "gruneisen_parameter": 2.53, "slope_cm-1_per_GPa": 9.5, "kinetic_energy_and_motion": "O 92%; stretches Mn–O"}, {"frequency_cm-1": 456, "symmetry": "B2g", "allowed_in": "Raman", "gruneisen_parameter": 2.22, "slope_cm-1_per_GPa": 8.7, "kinetic_energy_and_motion": "O 94%; stretches Mn–O"}, {"frequency_cm-1": 459, "symmetry": "Au", "allowed_in": "neither Raman nor infrared", "gruneisen_parameter": 2.08, "slope_cm-1_per_GPa": 8.2, "kinetic_energy_and_motion": "O 95%; stretches Mn–O"}, {"frequency_cm-1": 470, "symmetry": "B1u", "allowed_in": "infrared", "gruneisen_parameter": 1.96, "slope_cm-1_per_GPa": 7.9, "kinetic_energy_and_motion": "O 96%; stretches Mn–O"}, {"frequency_cm-1": 501, "symmetry": "B2u", "allowed_in": "infrared", "gruneisen_parameter": 1.73, "slope_cm-1_per_GPa": 7.4, "kinetic_energy_and_motion": "O 91%; stretches Mn–O"}, {"frequency_cm-1": 501, "symmetry": "B3u", "allowed_in": "infrared", "gruneisen_parameter": 1.32, "slope_cm-1_per_GPa": 5.7, "kinetic_energy_and_motion": "O 91%; stretches Mn–O"}, {"frequency_cm-1": 507, "symmetry": "Ag", "allowed_in": "Raman", "gruneisen_parameter": 1.33, "slope_cm-1_per_GPa": 5.8, "kinetic_energy_and_motion": "O 83%, Mn 17%; stretches Mn–O"}, {"frequency_cm-1": 574, "symmetry": "B2u", "allowed_in": "infrared", "gruneisen_parameter": 1.37, "slope_cm-1_per_GPa": 6.7, "kinetic_energy_and_motion": "O 99%; stretches Mn–O"}, {"frequency_cm-1": 583, "symmetry": "B1g", "allowed_in": "Raman", "gruneisen_parameter": 1.32, "slope_cm-1_per_GPa": 6.5, "kinetic_energy_and_motion": "O 88%; stretches Mn–O"}, {"frequency_cm-1": 608, "symmetry": "B3u", "allowed_in": "infrared", "gruneisen_parameter": 1.26, "slope_cm-1_per_GPa": 6.6, "kinetic_energy_and_motion": "O 89%; stretches Mn–O"}], "bulk_modulus_GPa": 117, "percent_change_of_axes_for_1_percent_of_volume": {"a": 0.4, "b": 0.33, "c": 0.27}}, "ground_state": {"method": "r²SCAN+U", "program": "dft", "energy_above_hull_meV_per_atom": 22, "magnetic_order": "antiferromagnetic"}, "notes_on_the_results": {"notes": ["A separate calculation of its harmonic spectrum, by frozen waves, found no imaginary mode at its own wavevectors.", "The remaining notes are on the crystal's structure and ground state.", "The crystal lies 22 meV per atom above another structure of this formula, one from our own calculations in space group Ama2.", "In rougher runs, whose k-points may differ, another magnetic order lies only 1.4 meV per Mn below the one that is given, and has a gap in r²SCAN+U that is about 1.0 eV narrower."]}, "run_times": {"this_property": ["r²SCAN+U relaxation in a fixed cell, 6 runs (36 atoms, 80 k-points, spin-polarised): from 34 s (1 step) to 82 s (5 steps) on 16 vCPUs (AMD EPYC), summing to 5.9 min.", "r²SCAN+U finite-difference Γ-point phonons with their ground state, 3 runs (36 atoms, 36 k-points, spin-polarised): 11 to 18 min each on 16 vCPUs (Intel Xeon), summing to 40 min.", "Together these used 12 vCPU-hours."]}}